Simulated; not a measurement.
{"formula": "RuBi4I2", "space_group": "I4/m", "property": "lattice thermal conductivity", "of": {"temperature_K": 300}, "method": {"name": "the phonons' Boltzmann equation with three-phonon, four-phonon and isotope scattering, and wave-like tunnelling between branches, on forces from r²SCAN+rVV10", "program": "The DFT code, phono3py 4.13 and FourPhonon 1.3, with our own scripts for the force constants", "known_error": "In our test of r²SCAN+rVV10 near 300 K on 14 crystals of layers or chains, and none of molecules, it was typically a factor of 1.4 from the measured value, and mostly too high."}, "notes": ["The crystal is taken as perfectly ordered, and any mixing of its elements on one kind of site, as in a solid solution, would usually lower the conductivity, and greatly if their masses differ widely.", "The conductivity is a mean over directions, for the perfect lattice as it is at 0 K, whether or not that survives to this temperature.", "The force constants were fitted to the forces in 100 randomly displaced supercells, with Born charges found by perturbation theory with r²SCAN.", "Across weak bonds the value is the least sure: in three layered crystals, other random supercells moved it by 11 to 24%, and the ratio of the best direction to the worst by up to 37%.", "The strongest bonds set the cubic forces' share, which says little of a loosely held atom.", "The carriers' medians are weighted by the heat that each mode carries, and that of the free path needn't be the product of the other two. These medians follow whichever modes still carry the heat, so more scattering can raise them.", "The carriers' speed along a direction is only its part that way, and the figures that name no direction are of the mean.", "Branches are counted from the lowest at each wavevector.", "The phonons' mesh has 550 wavevectors, and a listed mode's share of the heat is that of all its equivalent wavevectors together. The modes nearest Γ also stand for the longer waves that the mesh misses, so their shares, and those of the lowest frequencies, depend on the mesh. The four-phonon rates are sampled at random, so the lifetime and share of a mode that is scattered mostly that way can be far off.", "Tunnelling between branches is in the conductivity, and is left out of the shares of the heat and of the medians.", "An element's sites are numbered in the order in which the structure lists them.", "Wavevectors q are in the reciprocal axes of the conventional cell.", "The vibrations are calculated without spin–orbit coupling, which can shift them with such heavy atoms."], "caution": "The crystal's structure or ground state is in some doubt; see the notes after the results.", "structure": {"cell": {"a": 11.89, "c": 6.785}, "sites": [["Ru", "4e", 0, 0, 0.2098], ["Bi", "8h", 0.0923, 0.177, 0], ["Bi", "8h", 0.3334, 0.4349, 0], ["I", "8h", 0.1066, 0.6446, 0]], "relaxed_in": "r²SCAN+rVV10", "starting_structure": "a calculated one from the Materials Project"}, "values": {"conductivity_W_per_m_K": 0.92, "conductivity_by_axis_W_per_m_K": {"a": 0.53, "b": 0.53, "c": 1.7}, "isotopically_pure_conductivity_W_per_m_K": 0.93, "conductivity_in_100_nm_grains_W_per_m_K": 0.71, "conductivity_by_axis_within_one_100_nm_grain_W_per_m_K": {"a": 0.39, "b": 0.39, "c": 1.3}, "frequency_below_which_heat_is_carried_in_100_nm_grains_cm-1": {"50%": 25, "90%": 189}, "percent_of_heat_by_the_lowest_three_branches_in_100_nm_grains": 52, "lattice_thermal_diffusivity_mm2_per_s": 0.78, "isochoric_heat_capacity_MJ_per_m3_K": 1.18, "heat_carriers": {"median_free_path_nm": 17, "median_speed_km_per_s": 1.6, "median_lifetime_ps": 14, "percent_of_heat_capacity_that_carries_half_the_heat": 1.2}, "heat_carriers_along_the_best_direction": {"median_speed_km_per_s": 1.8, "median_lifetime_ps": 8.3, "percent_of_heat_capacity_that_carries_half_the_heat": 1.0}, "heat_carriers_along_the_worst_direction": {"median_speed_km_per_s": 0.91, "median_lifetime_ps": 20, "percent_of_heat_capacity_that_carries_half_the_heat": 0.32}, "frequency_below_which_heat_is_carried_cm-1": {"50%": 18, "90%": 93}, "percent_of_heat_by_frequency_cm-1": {"0 to 25": 61, "25 to 50": 15, "50 to 75": 11, "75 to 100": 3, "100 to 125": 2, "125 to 150": 0, "150 to 175": 0, "175 to 200": 3, "200 to 225": 5}, "percent_of_heat_by_branch": {"1": 18, "2": 25, "3": 20, "4": 3, "5": 2, "6": 1, "7 to 42": 33}, "modes_that_carry_the_most_heat": [{"branch": 3, "at": "q = (1/5, 0, 1/11)", "equivalent_wavevectors": 8, "frequency_cm-1": 14, "speed_km_per_s": 2.5, "lifetime_ps": 41, "percent_of_heat": 6.2}, {"branch": 3, "at": "q = (0, 0, 1/11)", "equivalent_wavevectors": 2, "frequency_cm-1": 13, "speed_km_per_s": 2.8, "lifetime_ps": 94, "percent_of_heat": 4.0}, {"branch": 3, "at": "q = (1/5, 0, 0)", "equivalent_wavevectors": 4, "frequency_cm-1": 10, "speed_km_per_s": 1.9, "lifetime_ps": 57, "percent_of_heat": 3.2}, {"branch": 2, "at": "q = (1/5, 0, 0)", "equivalent_wavevectors": 4, "frequency_cm-1": 7, "speed_km_per_s": 1.9, "lifetime_ps": 58, "percent_of_heat": 3.1}, {"branch": 1, "at": "q = (1/5, 0, 1/11)", "equivalent_wavevectors": 8, "frequency_cm-1": 8, "speed_km_per_s": 1.6, "lifetime_ps": 49, "percent_of_heat": 3.0}, {"branch": 2, "at": "q = (1/5, 0, 1/11)", "equivalent_wavevectors": 8, "frequency_cm-1": 10, "speed_km_per_s": 1.6, "lifetime_ps": 49, "percent_of_heat": 3.0}, {"branch": 2, "at": "q = (1/5, 1/5, 1/11)", "equivalent_wavevectors": 8, "frequency_cm-1": 13, "speed_km_per_s": 1.9, "lifetime_ps": 29, "percent_of_heat": 2.1}, {"branch": 2, "at": "q = (1/5, 2/5, 1/11)", "equivalent_wavevectors": 8, "frequency_cm-1": 15, "speed_km_per_s": 2.2, "lifetime_ps": 20, "percent_of_heat": 1.7}], "heat_capacity_weighted_anharmonic_linewidth_percent_of_frequency": 2.7, "cubic_forces_at_classical_thermal_displacements_percent_of_harmonic": 19, "four_phonon_percent_of_heat_carrying_phonons_scattering": 15, "tunnelling_percent_of_conductivity": 8}, "ground_state": {"method": "r²SCAN+rVV10", "program": "dft", "energy_above_hull_meV_per_atom": 0, "magnetic_order": "none"}, "notes_on_the_results": {"notes": ["The conductivity would be 22% higher without four-phonon scattering, and 1% lower in the relaxation-time approximation.", "Our own correction for the longest sound waves, which phono3py's mesh samples poorly, gives 10% of the conductivity.", "The grains' walls are taken to scatter every phonon. The conductivity in grains includes 0.08 W/(m K) of tunnelling, which was calculated again with the walls' scattering added to the modes' widths. The values by axis within one grain include tunnelling.", "Tunnelling isn't calculated again for the mean values without four-phonon scattering and with one isotope of each element, but is held at 0.08 W/(m K).", "By the fitted force constants, the lowest optical mode at Γ is 25 cm⁻¹, moving the atoms mostly perpendicular to c, with 86% of its kinetic energy on Bi (68% on Bi2 and 19% on Bi1) and 14% on I; and the lowest mode of the waves that double the cell, at q = (1/2, 1/2, 0), is 10 cm⁻¹, moving the atoms mostly along c, with 79% of its kinetic energy on Bi (40% on Bi2 and 39% on Bi1) and 12% on I. Under 40 cm⁻¹ the fit can be off by tens of cm⁻¹, and can hide a weak instability. A mode can be low because its atoms are heavy, so these shares needn't show which atom is held most loosely.", "A separate calculation of its harmonic spectrum, by frozen waves, found no imaginary mode at its own wavevectors.", "The remaining notes are on the crystal's structure and ground state.", "Spin–orbit coupling narrows the gap in r²SCAN+rVV10 little, if at all. In our tests on such compounds of Pb, Bi or Po, that gap was typically 20 to 30% narrower than HSE06's, which may itself be too wide."]}, "run_times": {"this_property": ["Drawing of randomly displaced supercells: 1 s on 4 vCPUs (AMD EPYC).", "r²SCAN+rVV10 single point, 104 runs: from 9 s (42 atoms, 4 k-points) to 92 s (70 atoms, 9 k-points) on 16 vCPUs (Intel Xeon), summing to 50 min.", "r²SCAN DFPT permittivity and Born charges with their ground state (14 atoms, 96 k-points, further k-points of its own for the field's response): 69 s on 16 vCPUs (AMD EPYC).", "phono3py and FourPhonon, phonon Boltzmann transport with three-phonon scattering and randomly sampled four-phonon processes, after a fit of force constants to given forces (14 atoms, 550 three-phonon q-points): 5.6 min on 16 vCPUs (AMD EPYC).", "Together these used 15 vCPU-hours."]}}